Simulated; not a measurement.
{"material": "Ti(0001) on ZrO₂(101) (tetragonal zirconia structure)", "family": "metal films on ceramics with which they would react", "design": {"metal": "Ti(0001)", "substrate": "t-ZrO2(101)"}, "interface": "Ti(0001) on ZrO₂(101) (tetragonal zirconia structure)", "metal_structure": "hcp", "model": "A clean film on a clean face, at 0 K. It is strained to a common cell with at least six of its atoms to a layer, and never to a smaller one or a multiple of that, even where the two lattices match, so it usually meets the face at many different sites. The work of adhesion is the work to part them, or twice the metal's surface energy if that is less. The contact angle follows from it by the Young–Dupré equation.", "method": "r²SCAN+rVV10 with PAW at 450 eV, in the DFT code. The learned potential PET-MAD searched for the face's reconstruction and the film's placing, and DFT relaxed the lowest that it found, with the ceramic's lower half held and the film's outer layers rigid. There is no dipole correction. Each material's crystal and surface energy, and an insulator's band edges, were calculated once beforehand, and aren't among this design's timed runs.", "check_against_measurements": {"summary": "This method failed its check. On 45 pairs that would react, changes in the work of adhesion were 1.3 J/m² from those of liquid drops, mostly read at second hand, where 0.45 was allowed and predicting none gives 0.94. Under half of the large changes had the right sign. The drops' works were divided by 0.78, for temperature. A real drop lies on the products of its reaction, while this film lies on the unreacted crystal. The angle was not scored, and the height and any barrier are unchecked.", "properties": {}}, "work_of_adhesion_J_per_m2": 2.76, "work_to_part_J_per_m2": 2.76, "work_to_part_before_sides_relax_J_per_m2": 4.53, "work_to_part_by_PET_MAD_J_per_m2": 2.55, "given_back_as_sides_relax_J_per_m2": {"film": 0.18, "ceramic": 1.59}, "contact_angle_degrees": 82, "metal_surface_energy_J_per_m2": 2.4, "ceramic_surface_energy_mean_of_both_faces_J_per_m2": 1.48, "first_layer_above_highest_ceramic_atom_angstrom": 1.19, "first_layer_to_nearest_ceramic_atom": {"Ti–O": {"least_angstrom": 2.0, "mean_angstrom": 2.12, "film_atoms": 16, "film_atoms_near_the_least": 16, "near_means_within_angstrom": 0.35}, "Ti–Zr": {"least_angstrom": 2.86, "mean_angstrom": 3.03, "film_atoms": 16, "film_atoms_near_the_least": 15, "near_means_within_angstrom": 0.35}}, "in_the_top_angstrom_of_a_cell_of_the_bare_face": "2 O and 2 Zr", "area_angstrom2": 113.6, "film_principal_strains": [0.0215, -0.0641], "angle_as_laid_between_film_shortest_in_plane_bond_and_face_shortest_repeat_degrees": 16.3, "k_mesh": [4, 2, 1], "electron_barrier_with_HSE06_edges_eV": 1.26, "ceramic_HSE06_gap_on_its_mesh_eV": 5.71, "barrier_range_over_the_middle_atoms_eV": 1.18, "barrier_definition": "The bulk's HSE06 conduction edge, lined up on the electrostatic potential at the slab's middle atoms, less the slab's r²SCAN+rVV10 Fermi level. The range is the span of those atoms' line-ups. That span is between single sites of a thin, relaxed slab, and isn't the mean's error. In 173 test designs the innermost atoms alone moved the mean by at most about 0.25 eV.", "bulk_HSE06_and_r2SCAN_edges_seconds_on_16_CPUs": 43, "structure_relaxed_by_PET_MAD": {"cell_angstrom": [[-6.321, 3.593, 0.0], [-6.321, -14.374, 0.0], [0.0, 0.0, 27.595]], "elements": ["O", "O", "O", "O", "O", "O", "O", "O", "O", "O", "Zr", "Zr", "Zr", "Zr", "Zr", "Zr", "Zr", "Zr", "Zr", "Zr", "O", "O", "O", "O", "O", "O", "O", "O", "O", "O", "O", "O", "O", "O", "O", "O", "O", "O", "O", "O", "Zr", "Zr", "Zr", "Zr", "Zr", "Zr", "Zr", "Zr", "Zr", "Zr", "O", "O", "O", "O", "O", "O", "O", "O", "O", "O", "O", "O", "O", "O", "O", "O", "O", "O", "O", "O", "Zr", "Zr", "Zr", "Zr", "Zr", "Zr", "Zr", "Zr", "Zr", "Zr", "O", "O", "O", "O", "O", "O", "O", "O", "O", "O", "Ti", "Ti", "Ti", "Ti", "Ti", "Ti", "Ti", "Ti", "Ti", "Ti", "Ti", "Ti", "Ti", "Ti", "Ti", "Ti", "Ti", "Ti", "Ti", "Ti", "Ti", "Ti", "Ti", "Ti", "Ti", "Ti", "Ti", "Ti", "Ti", "Ti", "Ti", "Ti", "Ti", "Ti", "Ti", "Ti", "Ti", "Ti", "Ti", "Ti", "Ti", "Ti", "Ti", "Ti", "Ti", "Ti", "Ti", "Ti", "Ti", "Ti", "Ti", "Ti", "Ti", "Ti", "Ti", "Ti", "Ti", "Ti", "Ti", "Ti", "Ti", "Ti", "Ti", "Ti"], "positions_angstrom": [[-7.342, -8.796, 5.5], [-7.342, -5.202, 5.5], [-7.342, -1.609, 5.5], [-7.342, -12.389, 5.5], [-1.021, -1.609, 5.5], [-10.836, -10.736, 5.751], [-10.836, -7.143, 5.751], [-4.515, -7.143, 5.751], [-4.515, 0.044, 5.751], [-4.515, -3.549, 5.751], [-11.81, -8.908, 6.36], [-5.489, -8.908, 6.36], [-5.489, -5.314, 6.36], [-5.489, 1.873, 6.36], [-5.489, -1.721, 6.36], [-8.568, -10.854, 6.455], [-8.568, -7.261, 6.455], [-8.568, -3.668, 6.455], [-2.247, -0.074, 6.455], [-2.247, -3.668, 6.455], [-9.403, -8.99, 7.049], [-9.403, -5.397, 7.049], [-3.082, -5.397, 7.049], [-9.403, -12.584, 7.049], [-3.082, -1.803, 7.049], [-6.687, -10.671, 7.276], [-6.687, -7.078, 7.276], [-6.687, -3.484, 7.276], [-0.366, 0.109, 7.276], [-6.687, 0.109, 7.276], [-11.578, -8.886, 8.438], [-5.256, -8.886, 8.438], [-5.256, -5.293, 8.438], [-5.256, 1.894, 8.438], [-5.256, -1.7, 8.438], [-8.82, -10.78, 8.737], [-8.82, -7.187, 8.737], [-8.82, -3.594, 8.737], [-2.499, -0.0, 8.737], [-2.499, -3.594, 8.737], [-9.674, -8.984, 9.327], [-9.674, -5.39, 9.327], [-3.353, -5.39, 9.327], [-3.353, 1.797, 9.327], [-3.353, -1.797, 9.327], [-6.514, -10.78, 9.327], [-6.514, -7.187, 9.327], [-6.514, -3.594, 9.327], [-0.192, 0.0, 9.327], [-6.514, -0.0, 9.327], [-7.378, -8.943, 10.088], [-7.368, -5.497, 10.038], [-7.409, -1.733, 9.886], [-7.327, -12.511, 9.999], [-1.088, -1.782, 9.896], [-10.932, -10.725, 10.17], [-10.953, -7.095, 10.195], [-4.706, -7.12, 10.296], [-4.577, -0.006, 10.223], [-4.645, -3.476, 10.276], [-9.638, -8.917, 11.417], [-9.618, -5.456, 11.609], [-3.193, -5.384, 11.51], [-9.47, -12.521, 11.432], [-3.062, -1.667, 11.655], [-6.598, -10.702, 11.921], [-6.704, -7.31, 12.402], [-7.352, -3.548, 11.498], [-0.465, 0.029, 11.674], [-6.611, 0.091, 11.661], [-7.781, -9.056, 12.305], [-7.621, -5.29, 12.342], [-7.509, -1.678, 12.218], [-7.583, -12.564, 12.353], [-1.099, -1.784, 12.376], [-10.749, -10.741, 12.194], [-10.788, -7.192, 12.265], [-4.454, -6.944, 12.421], [-4.461, -0.065, 12.365], [-4.058, -3.55, 12.361], [-11.642, -9.033, 13.044], [-4.812, -9.384, 13.864], [-5.477, -5.077, 12.671], [-5.213, 1.909, 12.921], [-5.469, -2.016, 12.633], [-8.96, -10.721, 13.364], [-9.082, -7.819, 13.628], [-9.162, -3.691, 13.784], [-2.756, 0.595, 13.782], [-2.229, -3.746, 13.523], [-14.078, -11.226, 15.121], [-11.658, -12.138, 14.855], [-14.906, -8.537, 15.056], [-15.887, -13.576, 15.169], [-13.336, -14.3, 15.056], [-16.717, -10.815, 15.32], [-15.303, -16.296, 14.909], [-12.039, -16.559, 14.621], [-17.089, -18.507, 15.194], [-14.334, -18.991, 15.227], [-18.064, -15.786, 14.7], [-18.982, -20.724, 15.108], [-16.143, -21.106, 15.161], [-19.833, -18.05, 14.673], [-18.47, -23.558, 14.941], [-15.485, -23.831, 15.008], [-15.484, -12.042, 17.484], [-12.74, -12.571, 17.378], [-16.226, -9.268, 17.455], [-17.524, -14.356, 17.307], [-14.709, -14.773, 17.419], [-11.93, -15.239, 17.406], [-16.565, -16.915, 17.374], [-13.815, -17.334, 17.216], [-18.626, -19.282, 17.39], [-15.868, -19.644, 17.473], [-19.319, -16.647, 17.316], [-20.588, -21.472, 17.348], [-17.731, -21.979, 17.284], [-14.972, -22.322, 17.342], [-13.524, -9.778, 17.354], [-17.086, -24.715, 17.211], [-13.978, -11.346, 19.782], [-11.212, -11.795, 19.782], [-14.768, -8.65, 19.782], [-15.953, -13.592, 19.782], [-13.188, -14.041, 19.782], [-16.743, -10.896, 19.782], [-15.163, -16.287, 19.782], [-12.397, -16.736, 19.782], [-17.138, -18.532, 19.782], [-14.373, -18.982, 19.782], [-17.928, -15.837, 19.782], [-19.114, -20.778, 19.782], [-16.348, -21.228, 19.782], [-19.904, -18.083, 19.782], [-18.323, -23.474, 19.782], [-15.558, -23.923, 19.782], [-15.558, -11.944, 22.095], [-12.792, -12.394, 22.095], [-16.348, -9.249, 22.095], [-17.533, -14.19, 22.095], [-14.768, -14.64, 22.095], [-12.002, -15.089, 22.095], [-16.743, -16.885, 22.095], [-13.978, -17.335, 22.095], [-18.718, -19.131, 22.095], [-15.953, -19.581, 22.095], [-19.509, -16.436, 22.095], [-20.694, -21.377, 22.095], [-17.928, -21.826, 22.095], [-15.163, -22.276, 22.095], [-13.583, -9.698, 22.095], [-17.138, -24.522, 22.095]]}, "structure_relaxed_by_DFT": {"cell_angstrom": [[-6.321, 3.593, 0.0], [-6.321, -14.374, 0.0], [0.0, 0.0, 27.595]], "elements": ["O", "O", "O", "O", "O", "O", "O", "O", "O", "O", "Zr", "Zr", "Zr", "Zr", "Zr", "Zr", "Zr", "Zr", "Zr", "Zr", "O", "O", "O", "O", "O", "O", "O", "O", "O", "O", "O", "O", "O", "O", "O", "O", "O", "O", "O", "O", "Zr", "Zr", "Zr", "Zr", "Zr", "Zr", "Zr", "Zr", "Zr", "Zr", "O", "O", "O", "O", "O", "O", "O", "O", "O", "O", "O", "O", "O", "O", "O", "O", "O", "O", "O", "O", "Zr", "Zr", "Zr", "Zr", "Zr", "Zr", "Zr", "Zr", "Zr", "Zr", "O", "O", "O", "O", "O", "O", "O", "O", "O", "O", "Ti", "Ti", "Ti", "Ti", "Ti", "Ti", "Ti", "Ti", "Ti", "Ti", "Ti", "Ti", "Ti", "Ti", "Ti", "Ti", "Ti", "Ti", "Ti", "Ti", "Ti", "Ti", "Ti", "Ti", "Ti", "Ti", "Ti", "Ti", "Ti", "Ti", "Ti", "Ti", "Ti", "Ti", "Ti", "Ti", "Ti", "Ti", "Ti", "Ti", "Ti", "Ti", "Ti", "Ti", "Ti", "Ti", "Ti", "Ti", "Ti", "Ti", "Ti", "Ti", "Ti", "Ti", "Ti", "Ti", "Ti", "Ti", "Ti", "Ti", "Ti", "Ti", "Ti", "Ti"], "positions_angstrom": [[-7.342, -8.796, 5.5], [-7.342, -5.202, 5.5], [-7.342, -1.609, 5.5], [-7.342, -12.389, 5.5], [-1.021, -1.609, 5.5], [-10.836, -10.736, 5.751], [-10.836, -7.143, 5.751], [-4.515, -7.143, 5.751], [-4.515, 0.044, 5.751], [-4.515, -3.549, 5.751], [-11.81, -8.908, 6.36], [-5.489, -8.908, 6.36], [-5.489, -5.314, 6.36], [-5.489, 1.873, 6.36], [-5.489, -1.721, 6.36], [-8.568, -10.854, 6.455], [-8.568, -7.261, 6.455], [-8.568, -3.668, 6.455], [-2.247, -0.074, 6.455], [-2.247, -3.668, 6.455], [-9.403, -8.99, 7.049], [-9.403, -5.397, 7.049], [-3.082, -5.397, 7.049], [-9.403, -12.584, 7.049], [-3.082, -1.803, 7.049], [-6.687, -10.671, 7.276], [-6.687, -7.078, 7.276], [-6.687, -3.484, 7.276], [-0.366, 0.109, 7.276], [-6.687, 0.109, 7.276], [-11.578, -8.886, 8.438], [-5.256, -8.886, 8.438], [-5.256, -5.293, 8.438], [-5.256, 1.894, 8.438], [-5.256, -1.7, 8.438], [-8.82, -10.78, 8.737], [-8.82, -7.187, 8.737], [-8.82, -3.594, 8.737], [-2.499, 0.0, 8.737], [-2.499, -3.594, 8.737], [-9.674, -8.984, 9.327], [-9.674, -5.39, 9.327], [-3.353, -5.39, 9.327], [-3.353, 1.797, 9.327], [-3.353, -1.797, 9.327], [-6.514, -10.78, 9.327], [-6.514, -7.187, 9.327], [-6.514, -3.594, 9.327], [-0.192, 0.0, 9.327], [-6.514, 0.0, 9.327], [-7.375, -8.932, 10.072], [-7.366, -5.491, 10.01], [-7.419, -1.733, 9.821], [-7.34, -12.517, 9.922], [-1.102, -1.787, 9.794], [-10.941, -10.719, 10.178], [-10.961, -7.138, 10.175], [-4.701, -7.135, 10.293], [-4.574, -0.002, 10.219], [-4.656, -3.485, 10.255], [-9.61, -8.936, 11.392], [-9.591, -5.544, 11.542], [-3.184, -5.33, 11.466], [-9.432, -12.488, 11.406], [-3.052, -1.709, 11.587], [-6.626, -10.727, 11.854], [-6.798, -7.3, 12.46], [-7.385, -3.497, 11.44], [-0.51, -0.01, 11.607], [-6.67, 0.099, 11.603], [-7.785, -9.092, 12.285], [-7.671, -5.194, 12.362], [-7.517, -1.646, 12.24], [-7.574, -12.629, 12.382], [-1.119, -1.792, 12.454], [-10.749, -10.767, 12.223], [-10.791, -7.213, 12.25], [-4.454, -6.866, 12.432], [-4.447, -0.11, 12.344], [-4.086, -3.545, 12.372], [-11.652, -9.028, 12.964], [-4.854, -9.417, 13.801], [-5.535, -5.078, 12.601], [-5.211, 1.844, 12.83], [-5.497, -2.008, 12.571], [-8.955, -10.696, 13.337], [-9.157, -7.878, 13.621], [-9.136, -3.792, 13.717], [-2.733, 0.546, 13.704], [-2.244, -3.712, 13.545], [-13.992, -11.29, 15.155], [-11.622, -12.226, 14.805], [-14.839, -8.585, 15.059], [-15.988, -13.638, 15.213], [-13.369, -14.216, 15.097], [-16.658, -10.903, 15.255], [-15.292, -16.333, 14.88], [-12.084, -16.569, 14.606], [-17.096, -18.522, 15.151], [-14.328, -19.048, 15.231], [-18.058, -15.821, 14.678], [-18.987, -20.811, 15.091], [-16.124, -21.12, 15.144], [-19.832, -18.07, 14.579], [-18.47, -23.631, 14.908], [-15.418, -23.849, 15.058], [-15.387, -12.09, 17.407], [-12.653, -12.634, 17.342], [-16.156, -9.339, 17.372], [-17.568, -14.461, 17.279], [-14.673, -14.846, 17.388], [-11.856, -15.333, 17.31], [-16.504, -16.938, 17.297], [-13.773, -17.361, 17.218], [-18.622, -19.361, 17.307], [-15.876, -19.697, 17.446], [-19.271, -16.725, 17.273], [-20.501, -21.555, 17.309], [-17.652, -22.116, 17.212], [-14.906, -22.299, 17.296], [-13.432, -9.819, 17.341], [-17.085, -24.843, 17.122], [-13.98, -11.348, 19.737], [-11.214, -11.798, 19.737], [-14.77, -8.653, 19.737], [-15.955, -13.594, 19.737], [-13.19, -14.044, 19.737], [-16.745, -10.899, 19.737], [-15.165, -16.29, 19.737], [-12.4, -16.739, 19.737], [-17.14, -18.536, 19.737], [-14.375, -18.985, 19.737], [-17.93, -15.84, 19.737], [-19.116, -20.781, 19.737], [-16.35, -21.231, 19.737], [-19.906, -18.086, 19.737], [-18.326, -23.477, 19.737], [-15.56, -23.926, 19.737], [-15.56, -11.947, 22.05], [-12.795, -12.397, 22.05], [-16.35, -9.252, 22.05], [-17.535, -14.193, 22.05], [-14.77, -14.642, 22.05], [-12.004, -15.092, 22.05], [-16.745, -16.888, 22.05], [-13.98, -17.338, 22.05], [-18.721, -19.134, 22.05], [-15.955, -19.584, 22.05], [-19.511, -16.439, 22.05], [-20.696, -21.38, 22.05], [-17.93, -21.83, 22.05], [-15.165, -22.279, 22.05], [-13.585, -9.702, 22.05], [-17.14, -24.525, 22.05]]}, "notes_on_the_results": {"warnings": ["The ceramic's top, from which the height is taken, is at its highest O, and 0.66 Å above the bare face's. Of the atoms in its outer 1 Å, 7 of 11 O have risen by 0.19 to 0.89 Å, 4 of 10 Zr have risen by 0.14 to 0.26 Å and 2 of 11 O have sunk by 0.31 to 0.34 Å. The rest have kept their heights within 0.1 Å.", "By PET-MAD's energies of known phases, these two would react, by 0.12 eV an atom. This is their contact before any new phase has grown."]}, "run_times": ["search of a film's placings with PET-MAD (154 atoms): 190 s on 16 vCPUs (AMD EPYC).", "r²SCAN+rVV10 relaxation of a slab, 5 runs (64 to 154 atoms): 69 to 1,384 s each on 16 vCPUs (AMD EPYC, Intel Xeon).", "r²SCAN+rVV10 levels of a slab (154 atoms): 197 s on 16 vCPUs (Intel Xeon)."]}